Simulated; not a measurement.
{"series": "β-hydride elimination, as the reaction changes (crystal: AlSb; face: (110); cover of the other sites: none; site: two bonded surface atoms; other atom's group: nothing)", "what_changes": "the reaction", "about": "These values are gathered from the members' own records, and the series may have further members that aren't given here. A pair of members is compared in the methods that have both. The methods disagree on it if two put it in opposite orders, each by more than any stated margin, and it's otherwise too close to tell if one is within that margin. Signs are counted likewise. A percentage is null where the mean size is within the margin. Agreement between methods doesn't show that they're right.", "quantities": [{"quantity": "the reaction energy, in eV", "methods_and_checks": ["Plane-wave PAW DFT on slabs in the DFT code, with no zero-point terms. A learned potential proposed the structures, r²SCAN+rVV10 converged them, and any other method is a single point on those. Too few measurements were found to check this sort of step. Against 2 barriers to ethylene's leaving from ethyl groups on Si(001), with and without Ge, with zero-point terms added and the lowest of our mechanisms for each, r²SCAN+rVV10 was off by 0.06 eV on average (3% of their mean size), and too high in 1. On the same structures the error was 0.17 eV (9%) in HSE06-D3(BJ), 0.16 eV (8%) in rev-vdW-DF2, 0.59 eV (31%) in RPBE. Both references rest on desorption peaks with an assumed prefactor, and are uncertain by about 15%. RPBE has no dispersion term, so can put a state that dispersion binds, as it does a large adsorbed molecule, far too high. The methods' agreement is therefore also counted without it."], "members": [{"member": "C(CH₃)₃* → H* + CH₂C(CH₃)₂(g), at two bonded surface atoms (Al–C(CH₃)₃ and bare Sb)", "note": "Its own record lists a doubt.", "r²SCAN+rVV10": 1.17, "HSE06-D3(BJ)": 1.34, "rev-vdW-DF2": 1.06, "RPBE": 0.32}, {"member": "C₂H₅* → H* + C₂H₄(g), at two bonded surface atoms (Al–C₂H₅ and bare Sb)", "r²SCAN+rVV10": 1.61, "HSE06-D3(BJ)": 1.73, "rev-vdW-DF2": 1.46, "RPBE": 1.11}], "agreement": {"margin": 0.03, "all methods but RPBE": {"on_each_member's_sign": {"agree": 2, "disagree": 0}, "on_each_pair's_order": {"agree": 1, "disagree": 0}}, "all methods": {"on_each_member's_sign": {"agree": 2, "disagree": 0}, "on_each_pair's_order": {"agree": 1, "disagree": 0}}, "HSE06-D3(BJ) against r²SCAN+rVV10": {"on_each_member's_sign": {"agree": 2, "disagree": 0}, "on_each_pair's_order": {"agree": 1, "disagree": 0}, "mean_difference": 0.145, "mean_absolute_difference_as_percent_of_the_mean_size": 10.4, "mean_absolute_difference_in_changes_between_members_as_percent_of_their_mean_size": 11.4}, "rev-vdW-DF2 against r²SCAN+rVV10": {"on_each_member's_sign": {"agree": 2, "disagree": 0}, "on_each_pair's_order": {"agree": 1, "disagree": 0}, "mean_difference": -0.13, "mean_absolute_difference_as_percent_of_the_mean_size": 9.4, "mean_absolute_difference_in_changes_between_members_as_percent_of_their_mean_size": 9.1}, "RPBE against r²SCAN+rVV10": {"on_each_member's_sign": {"agree": 2, "disagree": 0}, "on_each_pair's_order": {"agree": 1, "disagree": 0}, "mean_difference": -0.675, "mean_absolute_difference_as_percent_of_the_mean_size": 48.6, "mean_absolute_difference_in_changes_between_members_as_percent_of_their_mean_size": 79.5}}}]}